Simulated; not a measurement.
{"formula": "Ca5N2S2", "space_group": "C2/m", "property": "orbital make-up of the electronic states", "method": {"name": "r²SCAN, with Löwdin's projections of the states", "program": "our DFT code", "known_error": "In our tests on 61 crystals, our DFT code and VASP agreed within 0.05 eV on a centre and 1 point on a share nine times in ten, but another choice of orbitals often changes a share by 10 to 60% of itself, and typically moves a centre by 0.1 eV, or by 0.3 for an early metal's d and 0.7 for a metal's p."}, "notes": ["Our DFT code projects the states on free atoms' orbitals, made orthogonal by Löwdin's method, and our own script averages over energy, so counts and shares are approximate.", "A shell's centre is the mean energy of the middle 80% of its filled states, over all its element's atoms, and its marks are the means around their 10% and 90% points. Its count includes its share of the bonds, so a formally empty shell has one too.", "What a shell has below the lowest energy that is counted, as in the 2s bands of N, O and F, is left out, so its count can be short.", "Energies are from the valence-band top, and states are counted down to −12 eV. A shell may have gaps between its marks, so its centre is a mean and needn't be a level. Weight in a distant band can pull a mark far out, and the centre too.", "The shares of the highest filled and the lowest empty state are means over any states that are degenerate with them. Those within 0.3 eV can differ, since a flatter band nearby can outweigh that state.", "The empty d shell of Ca is projected on for the shares, and not for the counts.", "The d shell of Ca is wide enough to take in part of the neighbours' states, so its weight in the filled states can be too high.", "The remaining notes are on the crystal's structure and ground state.", "The gap in r²SCAN is typically 20 to 30% too narrow, by our tests."], "caution": "Some of these results are doubtful; see the notes after them.", "structure": {"cell": {"a": 13.064, "b": 4.607, "c": 7.53, "beta": 124.93}, "sites": [["Ca", "2a", 0, 0, 0], ["Ca", "4i", 0.1191, 0, 0.7338], ["Ca", "4i", 0.3518, 0, 0.6208], ["N", "4i", 0.1126, 0, 0.4173], ["S", "4i", 0.3768, 0, 0.0327]], "relaxed_in": "r²SCAN", "starting_structure": "a calculated one from the Alexandria database"}, "values": {"filled_shells": {"N 2p": {"electrons_per_atom": 4.9, "centre_eV": -0.67, "lower_mark_eV": -1.3, "upper_mark_eV": -0.2}, "S 3p": {"electrons_per_atom": 5.4, "centre_eV": -2.65, "lower_mark_eV": -3.5, "upper_mark_eV": -1.4}}, "shares_within_0.3_eV_of_the_valence_band_top_percent": {"N 2p": 75, "Ca 3d": 14, "S 3p": 6, "the rest": 4}, "shares_within_0.3_eV_of_the_conduction_band_bottom_percent": {"Ca 3d": 33, "N 2p": 5, "S 3p": 3, "the rest": 60}, "shares_of_the_highest_filled_state_percent": {"N 2p": 79, "Ca 3d": 11, "S 3p": 6, "the rest": 4}, "shares_of_the_lowest_empty_state_percent": {"Ca 3d": 28, "N 2p": 2, "S 3p": 1, "the rest": 68}}, "ground_state": {"method": "r²SCAN", "program": "our DFT code", "energy_above_hull_meV_per_atom": 63, "magnetic_order": "none"}, "notes_on_the_results": {"notes": ["The rest of the states lies in shells that aren't named, such as most elements' outer s, or in no orbital, as between the atoms. At the conduction-band bottom it is so large that the named shells are a poor description. Most metals' empty p shells aren't projected on, so their neighbours' counts and shares take in part of that weight."]}, "run_times": {"this_property": ["Our DFT code, r²SCAN single point with density of states, 2 runs (9 atoms, 7×7×7 k-mesh, 14×14×14 k-mesh for the density of states): 35 to 36 s each on 16 vCPUs (AMD EPYC).", "Of these, the runs added for the analysis of the shells (methods run: r²SCAN) used 9.3 vCPU-minutes.", "Of these, the runs added for the analysis of the band edges (methods run: r²SCAN) used 9.6 vCPU-minutes.", "A calculation may also rest on runs that weren't added for it."]}}